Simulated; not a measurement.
{"formula": "GdVO4", "space_group": "I4_1/amd", "property": "relaxed structure and ground state", "method": {"name": "r²SCAN", "program": "dft", "in_general": "The crystal is relaxed with density functional theory in a plane-wave PAW code, using r²SCAN, a meta-GGA functional, with spin. DFT starts from a learned potential's guess (PET-MAD or PET-OMat) where that lies near the starting structure, and from the starting structure too where the guess goes far. A few collinear magnetic orders are tried wherever a moment survives, and the relaxation keeps the starting symmetry unless such an order lowers it. All this is at 0 K, for perfectly ordered crystals, without zero-point energy, spin–orbit coupling, a Hubbard U or long-range dispersion forces."}, "values": {"volume_Å3_per_atom": 13.75, "density_g_per_cm3": 5.48, "formation_energy_eV_per_atom": -3.251, "cohesive_energy_eV_per_atom": 6.59, "band_gap_eV": 3.38, "least_direct_gap_eV": 3.38, "magnetic_order": "antiferromagnetic", "net_spin_moment_μB_per_formula_unit": 0.0, "largest_atomic_spin_moment_μB": 6.88}, "structure": {"origin_choice": 2, "cell": {"a": 7.214, "c": 6.34}, "sites": [["Gd", "4a", 0, 0.75, 0.125], ["V", "4b", 0, 0.25, 0.375], ["O", "16h", 0, 0.0676, 0.2032]], "relaxed_in": "r²SCAN", "starting_structure": "a measured one from the Crystallography Open Database", "before_relaxation": {"space_group": "I4_1/amd", "origin_choice": 2, "cell": {"a": 7.19, "c": 6.33}, "sites": [["Gd", "4a", 0, 0.75, 0.125], ["V", "4b", 0, 0.25, 0.375], ["O", "16h", 0, 0.06, 0.225]]}}, "measured": ["Measured at an unlisted temperature: a = 7.190 Å and c = 6.330 Å (Milligan and Vernon, Journal of Physical Chemistry 56, 145, 1952; COD 1527824). The relaxed volume is 0.8% larger. In the measured cell, the relaxed fractional coordinates put every atom within 0.15 Å of its measured place."], "notes_on_the_results": {"notes": ["Relaxed GdVO₄: space group I4_1/amd, 12 atoms in the primitive cell, 13.75 Å³ per atom, 5.48 g/cm³", "Neighbours: Gd has 8 O (4 at 2.34 and 4 at 2.46 Å) [distorted GdO₈ triangular dodecahedron]. V has 4 O at 1.71 Å [VO₄ tetrahedron, angles 101 to 114°]. O has 1 V at 1.71 Å and 2 Gd at 2.34 and 2.46 Å. The shortest Gd–V distance is 3.17 Å, Gd–Gd 3.94 Å and V–V 3.94 Å.", "DFT ends in this structure both from the starting structure and from a learned potential's guess.", "Formation energy: −3.251 eV per atom, from ferromagnetic hcp Gd (space group P6_3/mmc), bcc V (space group Im-3m) and O₂ molecules.", "Magnetism: antiferromagnetic, with no net moment. Spins are opposed in all of the Gd–Gd pairs at 3.94 Å. The spins form alternating (110) layers, 2.6 Å apart. The moments within atomic spheres, whose radii are about 0.4 of each atom's shortest bond and so grow with it, are Gd ±6.88 μB.", "This is the lowest state found from six collinear starts. On the structure relaxed from parallel spins, rougher runs with fewer k-points give the states these energies in meV per Gd, by the share of Gd–Gd pairs that are opposed: this order (all at 3.94 Å, all at 5.97 Å and none at 6.01 Å), −1.3; 3/4 at 3.94 Å, 1/4 at 5.97 Å and half at 6.01 Å, −0.9; half at 3.94 Å, half at 5.97 Å and half at 6.01 Å, −0.6; half at 3.94 Å, half at 5.97 Å and all at 6.01 Å, −0.6; parallel, 0. With the full k-points, and relaxed only where that promised a gain, this state lies 1.3 meV per Gd below parallel spins. Relaxing this order promised next to no gain, so its structure is the one to which the parallel start relaxed. The list leaves out further states, from −0.4 up.", "Band gap (r²SCAN): 3.38 eV, direct, at Γ."]}, "run_times": {"this_calculation": ["r²SCAN single point, 10 runs (spin-polarised): from 5 s (12 atoms, 4×4×4 k-mesh) to 24 s (12 atoms, 6×6×6 k-mesh) on 4 vCPUs, summing to 2.1 min.", "r²SCAN relaxation, 2 runs (12 atoms, spin-polarised, 6 steps): 19 s (4×4×4 k-mesh) and 19 s (32 k-points) on 4 vCPUs (Intel Xeon).", "r²SCAN single point with band energies (12 atoms, 6×6×6 k-mesh, bands at 60 k-points, spin-polarised): 14 s on 16 vCPUs (AMD EPYC).", "r²SCAN single point with band energies (12 atoms, 6×6×6 k-mesh, bands at 4 k-points, spin-polarised): 25 s on 4 vCPUs (Intel Xeon 6975P-C).", "Together these used 16 vCPU-minutes."]}}